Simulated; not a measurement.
{"material": "amorphous SiO₂/largely crystalline HfO₂ with an oxide layer of 50% Mg and 50% V, at 3.6×10¹⁴ cations/cm²", "family": "thinner and thicker dipole layers between amorphous silica and largely crystalline hafnia", "design": {"dopant": "V", "codopant": "Mg", "share": 50, "cations": 4}, "added_cations_1e14_per_cm2": {"Mg": 1.81, "V": 1.81}, "method": "Learned potentials made this structure. NEP89 quenched the two films, and PET-MAD relaxed them, and then, with every mass set to 25 u, melted the middle of the stack at 5000 K, held it at 3200 K for 4.5 ps, cooled it to 1400 K in 9 ps and then to 100 K, and relaxed it. r²SCAN at 500 eV (PAW, Γ point, dipole correction) then relaxed it for up to 12 steps, towards 0.12 eV/Å. Atoms tagged 0 stayed where the potentials put them, and those tagged 2 moved as one body. The undoped stacks' and crystalline oxides' values were calculated beforehand in the DFT code, with the same PAW files. A threshold shift is the vacuum step of a blank, which is the same stack with a layer of HfO₂, less this stack's. The blank's layer has as many cations as this one. What HSE06 adds to the blank is taken from a blank with eight. No cell was tested for whether bonds still join the silica to the hafnia.", "check_against_measurements": "At this dose the method failed its check. With La, Al and Y, mean shifts from the blank were 0.165 V off, where predicting no shift gives 0.166, though the three came out in the measured order. From the stack with no layer, which wasn't the check's zero, they were 0.05 V off. The measured values were interpolated or scaled from other doses, and the other elements and quantities are unchecked at this one. Measured with Mg alone, in other stacks: −0.2 V (Ritzenthaler et al., ICICDT 2015) and −0.5 V (Sato et al., VLSI Symposium 2008), both at unknown doses. No measured shift was compared for V.", "limits": "There is no silicon channel, gate metal or fixed charge, and the layer was put at the interface by hand. The potentials have no explicit long-range electrostatics. PET-MAD's energies favour large dipoles more than r²SCAN's do, so it probably exaggerates differences between layers. The slab's free faces can set its gap. The melt's height is fixed by an assumed volume for each oxide, which the added thickness mostly repeats.", "note": "This is one small glass. Its step scatters from glass to glass by 0.6 to 1.2 V, depending on the layer, so only the mean of many is a prediction. A state's shares are as the DFT code divides it among the atoms, and another division would give other shares.", "zero_of_the_shifts": "The blank only adds HfO₂ to HfO₂, which should shift nothing, yet its vacuum step lies 0.21 ± 0.05 V from that of the stack with no layer, for an unknown cause. So the zero of these shifts is unsure by about that much, and those from the blank were mostly more negative than the measured ones. This layer's mean shift is negative from the blank and positive from the stack with no layer, so the calculation doesn't show which way it moves a threshold.", "threshold_shift_of_all_cells_V": {"mean": -0.188, "standard_error": 0.069, "cells": 125, "mean_from_the_stack_with_no_layer": 0.022}, "r2SCAN": {"vacuum_step_hafnia_less_silica_eV": -1.078, "slab_gap_eV": 2.586, "highest_filled_state_shares": {"Si": 0.0, "O": 0.96, "Hf": 0.04, "Mg": 0.0, "V": 0.0}, "lowest_empty_state_shares": {"Si": 0.0, "O": 0.28, "Hf": 0.05, "Mg": 0.0, "V": 0.67}, "threshold_shift_V": -0.26, "largest_force_left_eV_per_angstrom": 0.07, "dopants": {"Mg": {"effective_coordination_number": 5.03, "oxygen_bond_angstrom": 2.1, "share_of_its_oxygens_on_Si": 0.7, "share_of_its_oxygens_on_Hf": 0.4}, "V": {"effective_coordination_number": 3.87, "oxygen_bond_angstrom": 1.703, "share_of_its_oxygens_on_Si": 0.0, "share_of_its_oxygens_on_Hf": 0.88}}, "Si_O_Si_bridges": 43, "oxygens_on_one_Si": 10, "O_O_bonds": 0}, "structure_from_the_learned_potentials": {"cell_angstrom": [10.5, 10.5, 28.0], "elements": "Si O O O O Si Si O O O Si O Si O O Si Si O Si Si O O O O O O O Si O O Si O O O O O O O Si O Si Si O O Si O Si O O O O Si O O O O Si O O O Si O O Si O O Si O O Si Si Si O O O O Hf O O Hf Hf O O O O O Hf O O O O O Hf O O O Hf O O O O O O Hf O O Hf Hf Hf O O O O O Hf O O Hf Hf Hf O O Hf O O Hf O O O O Hf Hf O O Hf O Hf O Hf Hf O Hf Hf O O O O O O Mg O V V Mg O", "tags": "11111010010010001101010101001101001111001001101010010010000111100101101111211121121112111212112221221111212212122111111222222121212211222212222211111111111", "positions_angstrom": [[10.203, 1.434, 12.089], [2.86, 10.18, 16.143], [2.677, 0.036, 11.774], [3.322, 2.119, 17.578], [7.566, 0.015, 10.145], [1.683, 9.349, 5.982], [9.103, 6.934, 9.648], [3.358, 4.165, 8.578], [4.925, 0.256, 5.74], [8.151, 8.076, 10.297], [9.61, 0.079, 6.166], [5.833, 0.377, 8.206], [2.74, 1.685, 11.598], [0.012, 7.313, 8.858], [5.95, 8.423, 5.41], [5.747, 9.278, 8.476], [8.52, 1.093, 9.626], [5.077, 4.723, 11.608], [7.364, 8.308, 6.254], [8.409, 3.544, 13.403], [2.105, 6.207, 7.825], [1.453, 8.127, 11.303], [8.967, 1.576, 5.988], [8.52, 5.16, 13.121], [4.511, 8.769, 7.531], [5.532, 8.936, 10.009], [7.072, 8.589, 7.838], [4.584, 9.181, 5.937], [6.853, 9.469, 12.408], [1.195, 2.113, 12.002], [1.116, 0.447, 8.287], [3.692, 2.388, 12.677], [8.209, 4.13, 6.679], [3.106, 8.949, 5.259], [3.135, 6.26, 16.474], [3.338, 6.594, 12.212], [9.097, 2.685, 12.236], [5.181, 0.511, 14.052], [8.014, 2.541, 6.91], [8.266, 6.064, 8.579], [6.786, 8.637, 10.997], [0.682, 6.831, 7.454], [0.907, 7.991, 6.376], [0.026, 10.206, 12.034], [6.099, 9.691, 13.873], [1.533, 2.036, 8.272], [9.661, 1.811, 15.246], [8.243, 2.182, 8.482], [1.683, 5.538, 10.429], [2.145, 10.183, 7.294], [6.48, 2.259, 6.503], [1.375, 9.727, 11.214], [10.131, 0.107, 7.724], [10.202, 5.732, 6.798], [6.843, 3.219, 13.567], [7.892, 6.78, 6.085], [8.597, 5.654, 7.029], [3.987, 2.076, 7.312], [8.492, 9.428, 5.847], [9.501, 6.012, 10.901], [1.797, 6.592, 11.701], [4.016, 6.326, 9.73], [9.847, 1.429, 10.389], [5.31, 1.259, 6.944], [0.48, 10.253, 5.288], [3.269, 2.033, 10.068], [3.064, 2.584, 8.51], [1.256, 10.172, 9.674], [6.028, 7.136, 11.576], [2.675, 5.5, 9.145], [4.646, 6.225, 11.236], [9.571, 6.286, 12.496], [9.781, 3.4, 18.169], [5.513, 5.627, 16.815], [2.073, 9.239, 20.927], [0.593, 1.902, 16.003], [4.016, 1.151, 15.5], [3.563, 7.949, 18.72], [9.071, 9.239, 20.926], [3.928, 4.173, 17.127], [4.7, 7.083, 15.493], [3.823, 8.913, 22.74], [10.472, 8.62, 15.105], [0.476, 5.609, 19.175], [5.672, 3.243, 17.791], [2.069, 1.266, 20.726], [9.149, 5.532, 18.566], [1.933, 4.259, 17.538], [1.169, 8.102, 17.715], [5.572, 3.987, 20.926], [7.537, 4.472, 19.173], [9.073, 3.991, 20.929], [5.618, 7.933, 18.894], [1.011, 0.485, 18.499], [3.822, 1.22, 22.68], [0.321, 6.472, 22.69], [3.824, 10.352, 21.209], [8.802, 7.592, 12.991], [7.322, 6.471, 22.685], [2.073, 3.99, 20.924], [7.377, 9.753, 14.905], [7.181, 1.251, 18.528], [3.943, 10.448, 19.123], [5.141, 1.501, 18.627], [0.325, 3.661, 22.739], [5.457, 0.662, 16.756], [5.572, 7.766, 22.316], [0.321, 10.354, 21.21], [4.982, 3.788, 13.372], [7.321, 3.661, 22.741], [4.13, 3.22, 15.26], [0.321, 8.914, 22.739], [9.07, 1.267, 20.729], [7.445, 6.875, 18.274], [2.439, 9.713, 17.993], [5.197, 5.657, 14.146], [8.472, 1.416, 16.337], [7.801, 2.968, 17.818], [7.274, 10.16, 17.007], [9.071, 7.767, 22.316], [9.073, 6.518, 20.732], [3.824, 6.47, 22.688], [5.572, 2.515, 22.315], [5.57, 1.266, 20.729], [0.322, 1.22, 22.682], [2.267, 6.303, 18.44], [7.32, 8.912, 22.74], [9.749, 0.909, 13.877], [5.57, 6.514, 20.732], [9.054, 9.217, 17.291], [9.072, 2.515, 22.315], [2.071, 7.768, 22.32], [7.997, 4.682, 16.624], [6.829, 9.456, 18.902], [0.322, 5.106, 21.217], [5.573, 9.237, 20.924], [3.823, 5.104, 21.214], [7.323, 1.22, 22.686], [1.076, 2.426, 17.814], [7.323, 5.103, 21.214], [2.071, 6.518, 20.735], [2.072, 2.516, 22.312], [7.323, 10.354, 21.212], [3.822, 3.662, 22.74], [9.265, 3.302, 14.751], [0.674, 6.157, 12.814], [7.176, 6.985, 15.256], [5.114, 8.428, 14.077], [3.829, 5.179, 19.033], [6.917, 6.6, 13.342], [5.625, 8.332, 16.902], [7.135, 6.136, 16.681], [10.217, 8.173, 16.663], [9.235, 9.398, 13.688], [9.641, 6.564, 16.842]]}, "structure_after_r2SCAN": {"cell_angstrom": [10.5, 10.5, 28.0], "elements": "Si O O O O Si Si O O O Si O Si O O Si Si O Si Si O O O O O O O Si O O Si O O O O O O O Si O Si Si O O Si O Si O O O O Si O O O O Si O O O Si O O Si O O Si O O Si Si Si O O O O Hf O O Hf Hf O O O O O Hf O O O O O Hf O O O Hf O O O O O O Hf O O Hf Hf Hf O O O O O Hf O O Hf Hf Hf O O Hf O O Hf O O O O Hf Hf O O Hf O Hf O Hf Hf O Hf Hf O O O O O O Mg O V V Mg O", "tags": "11111010010010001101010101001101001111001001101010010010000111100101101111211121121112111212112221221111212212122111111222222121212211222212222211111111111", "positions_angstrom": [[10.386, 1.311, 12.013], [3.368, 9.921, 16.18], [2.85, -0.046, 11.699], [3.85, 1.906, 17.548], [7.643, -0.018, 10.086], [1.683, 9.349, 5.982], [9.139, 6.888, 9.65], [3.358, 4.165, 8.578], [4.925, 0.256, 5.74], [8.23, 8.045, 10.287], [9.61, 0.079, 6.166], [5.833, 0.377, 8.206], [2.911, 1.605, 11.552], [0.012, 7.313, 8.858], [5.95, 8.423, 5.41], [5.747, 9.278, 8.476], [8.601, 1.066, 9.586], [5.267, 4.657, 11.564], [7.364, 8.308, 6.254], [8.642, 3.41, 13.376], [2.105, 6.207, 7.825], [1.664, 8.049, 11.275], [8.967, 1.576, 5.988], [8.72, 5.022, 13.085], [4.511, 8.769, 7.531], [5.579, 8.941, 10.018], [7.072, 8.589, 7.838], [4.584, 9.181, 5.937], [7.068, 9.412, 12.355], [1.363, 2.019, 11.936], [1.116, 0.447, 8.287], [3.91, 2.295, 12.596], [8.209, 4.13, 6.679], [3.106, 8.949, 5.259], [3.629, 6.025, 16.487], [3.479, 6.443, 12.237], [9.244, 2.509, 12.195], [5.525, 0.366, 14.058], [8.014, 2.541, 6.91], [8.266, 6.064, 8.579], [6.869, 8.615, 10.955], [0.682, 6.831, 7.454], [0.907, 7.991, 6.376], [0.184, 10.09, 11.936], [6.474, 9.577, 13.872], [1.533, 2.036, 8.272], [10.077, 1.696, 15.157], [8.243, 2.182, 8.482], [1.73, 5.486, 10.445], [2.145, 10.183, 7.294], [6.48, 2.259, 6.503], [1.551, 9.641, 11.141], [10.131, 0.107, 7.724], [10.202, 5.732, 6.798], [7.08, 3.077, 13.564], [7.892, 6.78, 6.085], [8.597, 5.654, 7.029], [3.987, 2.076, 7.312], [8.492, 9.428, 5.847], [9.58, 5.941, 10.869], [1.945, 6.517, 11.715], [4.05, 6.29, 9.737], [9.979, 1.332, 10.301], [5.31, 1.259, 6.944], [0.48, 10.253, 5.288], [3.359, 1.986, 10.017], [3.064, 2.584, 8.51], [1.365, 10.103, 9.62], [6.116, 7.1, 11.526], [2.675, 5.5, 9.145], [4.764, 6.144, 11.207], [9.723, 6.177, 12.464], [10.292, 3.212, 18.085], [6.019, 5.44, 16.798], [2.652, 8.946, 20.884], [1.034, 1.775, 15.879], [4.45, 0.969, 15.574], [4.11, 7.698, 18.715], [9.65, 8.946, 20.883], [4.442, 3.97, 17.079], [5.159, 6.914, 15.533], [4.402, 8.62, 22.697], [10.937, 8.395, 14.988], [1.018, 5.37, 19.134], [6.197, 3.028, 17.705], [2.648, 0.974, 20.683], [9.695, 5.32, 18.516], [2.447, 4.019, 17.507], [1.692, 7.876, 17.645], [6.151, 3.695, 20.883], [8.091, 4.25, 19.134], [9.652, 3.698, 20.886], [6.183, 7.733, 18.9], [1.538, 0.292, 18.431], [4.401, 0.928, 22.637], [0.9, 6.18, 22.648], [4.403, 10.059, 21.166], [8.986, 7.498, 12.965], [7.902, 6.178, 22.642], [2.652, 3.698, 20.882], [7.789, 9.632, 14.853], [7.698, 1.07, 18.491], [4.532, 10.188, 19.074], [5.668, 1.304, 18.612], [0.904, 3.368, 22.696], [5.958, 0.449, 16.748], [6.151, 7.474, 22.273], [0.9, 10.061, 21.168], [5.231, 3.661, 13.311], [7.9, 3.369, 22.698], [4.522, 3.029, 15.216], [0.9, 8.622, 22.696], [9.649, 0.975, 20.686], [7.966, 6.67, 18.266], [2.952, 9.472, 18.019], [5.506, 5.519, 14.127], [8.947, 1.257, 16.284], [8.291, 2.779, 17.738], [7.783, 9.971, 16.987], [9.65, 7.475, 22.274], [9.652, 6.226, 20.689], [4.403, 6.178, 22.645], [6.151, 2.223, 22.272], [6.149, 0.974, 20.687], [0.901, 0.928, 22.639], [2.803, 6.068, 18.434], [7.899, 8.62, 22.697], [10.097, 0.783, 13.812], [6.149, 6.222, 20.689], [9.612, 9.073, 17.185], [9.651, 2.223, 22.272], [2.65, 7.476, 22.277], [8.484, 4.521, 16.579], [7.441, 9.244, 18.895], [0.902, 4.813, 21.174], [6.152, 8.945, 20.881], [4.402, 4.812, 21.172], [7.902, 0.927, 22.644], [1.546, 2.227, 17.712], [7.902, 4.81, 21.171], [2.65, 6.226, 20.692], [2.651, 2.223, 22.269], [7.902, 10.061, 21.17], [4.401, 3.369, 22.697], [9.593, 3.166, 14.667], [0.816, 6.074, 12.804], [7.591, 6.79, 15.203], [5.576, 8.252, 14.105], [4.359, 4.908, 19.001], [7.1, 6.581, 13.275], [6.188, 8.139, 16.917], [7.636, 5.98, 16.649], [10.742, 7.986, 16.572], [9.597, 9.256, 13.668], [10.102, 6.408, 16.797]]}, "run_times": ["melt and quench of 2 cells with the learned potential PET-MAD, 64 runs (155 atoms): 1,816 to 5,618 s each on 4 vCPUs (AMD EPYC, Intel Xeon).", "r²SCAN relaxation, 128 runs (155 atoms): 90 to 798 s each on 16 vCPUs (AMD EPYC, Intel Xeon).", "HSE06 single point, 4 runs (155 atoms): 434 to 780 s each on 16 vCPUs (AMD EPYC)."]}